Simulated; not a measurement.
{"title": "HCl breaking the Si–N back bond of (*N)₂SiF₂, on amorphous Si₃N₄ with 4.3 NH₂ and 4.3 NH per nm² (after 1 HF), at site 1", "sort": "cleavage of a back bond", "process": "chemical etching, by neutral molecules or atoms in a vacuum, with no ions, light or solvent", "equation": "(*N)₂SiF₂ + HCl(g) → (*N)SiClF₂ + *NH", "notation": "A star marks an atom that is bound to the rest of the solid, a dot a dangling bond, and (g) one molecule or atom in the gas.", "surface": "amorphous Si₃N₄ with 4.3 NH₂ and 4.3 NH per nm². On the reacting Si atom, F took the place of NH₂. The surface had already been through (*N)₃SiF + HF(g) → (*N)₂SiF₂ + *NH. Each earlier step gave the lowest such product that a search found, whatever its barrier. The values are those of this slab's site 1 alone, and a glass's other sites can differ widely, even with the same formula.", "molecules": ["HCl, hydrogen chloride"], "series": [{"series": "A molecule breaks one of a surface atom's bonds (the proton's relay: none; the surface: amorphous Si₃N₄ with 4.3 NH₂ and 4.3 NH per nm²; the site: 1; the bond: to *N (a back bond); the atom's end groups: F₂; the atom's bonds to the solid: 2; the earlier steps: 1 × HF)", "what_changes": "the etchant", "here": "HCl"}, {"series": "A molecule breaks one of a surface atom's bonds (the etchant: HCl; the proton's relay: none; the atom's end groups: F₂; the atom's bonds to the solid: 2; the earlier steps: 1 × HF; the kind of bond: one to the solid)", "what_changes": "the surface and its site, and where an atom has unlike bonds the one that breaks", "here": "amorphous Si₃N₄ with 4.3 NH₂ and 4.3 NH per nm²; site 1; (*N)₂SiF₂; bond to *N (a back bond)"}, {"series": "A molecule breaks one of a surface atom's bonds (the etchant: HCl; the proton's relay: none; the surface: amorphous Si₃N₄ with 4.3 NH₂ and 4.3 NH per nm²; the site: 1; the atom's end groups at first: F; the kind of bond: one to the solid; the earlier steps' gas: HF)", "what_changes": "the number of earlier steps on that atom", "here": "1, (*N)₂SiF₂, bond to *N (a back bond)"}], "method": {"slab": "The slab was cut from a glass that learned NEP potentials quenched from the melt, and that r²SCAN+rVV10 relaxed to zero stress. Its lower part is held, and the cut bonds there are capped with H. The learned PET-MAD-S 1.6 annealed both the glass and the slab's top, and r²SCAN+rVV10 then chose among several forms. For this record DFT relaxed all but the 39 held atoms of the slab's 105 (Si₃₁N₄₅H₂₇F₂), in a periodic cell of 10.73 by 10.87 Å at 87° (1.16 nm²) that is 25 Å high. The cell's sides and the held atoms' places were set beforehand, with our DFT code, another plane-wave PAW code.", "dft": "Plane-wave PAW DFT in VASP 6.6.1, with a cutoff of 500 eV, the Γ point alone, Gaussian smearing of 0.01 eV and a dipole correction. Each gas is one molecule in a box, at the same cutoff. The PAW datasets are VASP's Cl_h, F_GW_new, H_GW, N_GW_new and Si, whose projectors are applied in real space on slabs. Structures were converged on r²SCAN+rVV10's own forces, to 0.03 eV/Å unless a doubt says otherwise, by our optimiser, in which a learned potential only chooses the next point. Each energy is then a single point from a fresh start, with its total moment held at a whole number. Where a closed shell on a slab had orbitals that polarise easily, or a narrow gap, a start with opposed moments was tried too, and a triplet if that won, if the gap was narrow or, in r²SCAN+rVV10, if one atom had filled and empty levels close together. A molecule with a small gap was tried at other total moments. Other methods began from r²SCAN+rVV10's moments, and on a slab kept an open shell's total. The lowest state is given, and that search can miss a lower one. The values in HSE06-D3(BJ), rev-vdW-DF2 and RPBE are such single points on r²SCAN+rVV10's structures, and not those methods' own minima or saddles. RPBE has no dispersion term, so can put a state that dispersion binds, as it does a large adsorbed molecule, far too high. Short launches in RPBE start each run, seed its spins, and print the charges of r²SCAN+rVV10's orbitals, which they then hold still. Their energies and forces, of which VASP can warn, aren't used. HSE06's exact exchange is on VASP's coarser grid (PRECFOCK = Fast), which by an estimate puts about 1% of such cases off by 0.02 to 0.05 eV, or over 10% of a small value.", "search": "Paths were searched with the potential PET-MAD (PET-MAD-S 1.6, learned from r²SCAN without spin), with D3(BJ) added. From 2 choices of reacting atoms it relaxed 178 poses with the bonds half made, tried to climb from 10 of them to saddles, and drove the bonds from 16 other starts, and found 16 paths, repeats included. 5 of the lowest paths were then tried in DFT. The record gives one that runs downhill from the gas if there is one, and otherwise the lowest, preferring those without side reactions. Each saddle has a negative curvature in DFT, and was followed down on both sides. A lower path, or another reaction altogether, may exist. Any barrier between the gas and the path's start wasn't searched for in DFT. Beside those counts, a second search from 26 new starts, with another learned potential, offered DFT two further paths. The lowest product was also sought by a second search, from new starts. Adsorbed forms were then sought again, by 226 relaxations on PET-MAD, this time also keeping those in which a proton passes to a base. Some began on the nearby NH₂ groups, which was only tried for hydrogen halides. DFT relaxed 5 of the new forms, which gave the adsorbed complex.", "zero_point_terms": "They are harmonic, from the vibrations of 9 atoms at and around the reacting bonds, with all the others held. DFT's are from central differences of 0.03 Å, which soften the turning of an X–H, so that a free H₂'s or HF's reads up to about 200i cm⁻¹. "}, "known_errors": ["Where 17 saddles from the same search were set against experiments, mostly for small molecules on silicon and metals, r²SCAN+rVV10's energy from the gas was off by 0.38 eV on average (70% of their mean size), and too low in 16. Against seven measured activation energies of eliminations from silanes, halodisilanes and germanes in the gas, r²SCAN+rVV10 with zero-point terms was off by 0.18 eV on average (8%), and missed our mark on the changes between like reactions (0.28 eV off, or about 100% of their mean size). On those molecules ωB97M-V (7%) and CCSD(T) (5%) met our marks. The highest step of one atom's removal didn't predict the measured activation energies of eight whole etches of Si and SiO₂, and missed our mark. Three of those, all by halogens or their atoms, had a stage for which no path to a stable product was found, and the other five were off by 0.8 eV on average (about 80%). These checks, and any counts of repeated searches, are from calculations in our DFT code, another code. The quickest 26 of 28 steps that were searched afresh in both codes had the same sort of outcome, though in one a search found only a part of the path. Their r²SCAN+rVV10 barriers and other energies differed by a mean 0.018 eV (under 2%), and by at most 0.05 eV but for two reaction energies (0.13 and 0.28 eV), whose searches probably found different products. The other 2 weren't compared.", "In a random 44 steps with a whole barrier, a harder search from another seed moved that by a mean 0.04 eV (3%), and lowered no highest saddle by over 0.05 eV, but in two it found only a barrier 0.3 or 0.5 eV (5 or 48%) higher. Of eight with a partial or stray path, it lowered one by 1.05 eV (75% of those barriers' mean). Of 11 with no barrier, it gave a saddle in one. ", "Energies are electronic ones, extrapolated to no smearing, with no zero-point, thermal or entropy terms and no spin–orbit coupling. They hold for this slab and coverage, and the slab's size wasn't varied for this case.", "A lower adsorbed form may still lie nearby. ", "A surface that earlier steps prepared may not be in its lowest form. "], "doubts": ["This is one patch of 1.2 nm² of one glass, whose sites differ from each other and from other patches'. Its top has tetrahedra that share an edge, which may be unusually reactive.", "Some of these results are doubtful; see the notes after them."], "reacting_bonds": {"mechanism_searched": "The reacting Si atom gains Cl, and the N atom from which it parts gains H.", "site_and_mechanism": "directly", "bonds_to_form": ["Si71–Cl106", "N70–H107"], "bonds_to_break": ["Cl106–H107", "Si71–N70"]}, "outcome": "One saddle was found on the path.", "values": [{"quantity": "barrier, for a later part of the step", "definition": "The energy of the saddle less that of the adsorbed complex. The path itself starts 1.45 eV above the latter, and no barrier between those two was calculated.", "eV": {"r²SCAN+rVV10": 1.5, "HSE06-D3(BJ)": 1.55, "rev-vdW-DF2": 1.47, "RPBE": 1.45}}, {"quantity": "saddle's energy from the gas, for a later part of the step", "definition": "The energy of the saddle less that of the reactants apart. It's negative where the saddle lies below the gas's level.", "eV": {"r²SCAN+rVV10": 0.52, "HSE06-D3(BJ)": 0.54, "rev-vdW-DF2": 0.52, "RPBE": 1.06}}, {"quantity": "reverse barrier, for a part of the step", "definition": "The energy of the saddle less that of the path's end.", "eV": {"r²SCAN+rVV10": 0.9, "HSE06-D3(BJ)": 0.88, "rev-vdW-DF2": 0.78, "RPBE": 0.88}}, {"quantity": "adsorption energy", "definition": "The energy of the adsorbed complex less that of the reactants apart. It's negative where the gas binds, and includes a proton's move to a base. Only places near the reacting sites were searched.", "eV": {"r²SCAN+rVV10": -0.99, "HSE06-D3(BJ)": -1.01, "rev-vdW-DF2": -0.95, "RPBE": -0.39}}, {"quantity": "reaction energy", "definition": "The energy of the path's end less that of the reactants apart. It's negative where the step releases energy. The product is the minimum in which this path ends, and may not be the lowest.", "eV": {"r²SCAN+rVV10": -0.38, "HSE06-D3(BJ)": -0.35, "rev-vdW-DF2": -0.26, "RPBE": 0.18}}, {"quantity": "reaction energy to the lowest product found", "definition": "The same equation's energy, to the lowest product of a separate search over sites and conformers, which a learned potential proposed and DFT relaxed. No path to that product was calculated. This case's series take this value. Its route or site: directly. In it N66 is bonded to H107, Si63 and Si51; Si71 is bonded to F104, F103, N70 and Cl106; Cl106 is bonded to Si71; H107 is bonded to N66.", "eV": {"r²SCAN+rVV10": -0.95, "HSE06-D3(BJ)": -0.97, "rev-vdW-DF2": -0.86, "RPBE": -0.69}, "agreement": "The slab's 3 methods with dispersion agree on the sign, and span 0.11 eV, or 12% of r²SCAN+rVV10's value. RPBE, without dispersion, has the same sign as r²SCAN+rVV10."}], "notes": ["In the adsorbed complex a proton is already shared or has passed to a base, and no other bond has changed. That is the lowest state found before the highest saddle.", "The first search's path had its top at +0.52 eV from the reactants apart in r²SCAN+rVV10, and a saddle at which none of the step's bonds was clearly changing. So the search was repeated from another seed. That gave a path whose saddles and end reach +1.21 eV, and whose end, which may be no minimum or may have reacted further, lies at -0.95 eV. It was less sound or not clearly better, so this record gives the first. The first's end lies at -0.38 eV.", "No rate is given, since the barrier or the vibrations that were calculated don't support one."], "states": {"about": "All of these are r²SCAN+rVV10's, unless a key names another method. An atom's number is its place in the cell, and a bonded neighbour is any atom within about 1.3 times the sum of the covalent radii, which at a saddle can be a mere contact. Energies count from the surface before the step, with any arriving gas far away. An imaginary wavenumber is from DFT's curvature along a direction that the optimiser's model gave, so its size is roughly a lower limit. Stiff vibrations are the harmonic ones above 1300 cm⁻¹, of the atoms around the reacting bonds alone. A slab's gap and edges are those of the whole thin slab at its k-points, surface states and underside included, so they aren't the material's own. Where a molecule has no bound empty level, its LUMO is a state of its box. The dipole is the whole cell's, and is positive where its positive end is on top. Bader's charges are from VASP's smooth valence density, in basins that critic2 found, and in tests lay up to 0.23 e from those of our DFT code (about 6% of Si's, and 10% of H's). ", "in_order": [{"state": "the surface before the step", "is": "a minimum", "lengths_Å": {"Si71–N70": 1.71}, "bonded_neighbours_Å": {"N70": "Si71 1.71, Si69 1.74, Si60 1.78", "Si71": "F104 1.59, F103 1.60, N70 1.71, N66 1.73"}, "bader_charges_e": {"N70": -2.31, "Si71": 3.19}, "gap_eV": {"r²SCAN+rVV10": 3.9, "HSE06-D3(BJ)": 4.6}, "band_edges_from_the_vacuum_eV": {"r²SCAN+rVV10": {"highest_filled": -5.0, "lowest_empty": -1.09}, "HSE06-D3(BJ)": {"highest_filled": -5.65, "lowest_empty": -1.05}}, "dipole_e_Å": 0.17}, {"state": "the arriving gas", "is": "a molecule of HCl", "lengths_Å": {"Cl106–H107": 1.28}, "stiff_vibrations_per_cm": [2979], "bonded_neighbours_Å": {"Cl106": "H107 1.28", "H107": "Cl106 1.28"}, "bader_charges_e": {"Cl106": -0.3, "H107": 0.3}, "homo_lumo_gap_eV": {"r²SCAN+rVV10": 7.79, "HSE06-D3(BJ)": 8.3}}, {"state": "the adsorbed complex", "is": "a minimum off the path, the lowest that was found before the step's heavy atoms react, which may lie at another site", "energy_eV": -0.99, "lengths_Å": {"Cl106–H107": 1.95, "H107–N94": 1.07, "Cl106–H86": 2.19}, "stiff_vibrations_per_cm": [2539], "bonded_neighbours_Å": {"H86": "N54 1.04", "N94": "H95 1.02, H96 1.05, H107 1.07, Si62 1.83", "Cl106": "none", "H107": "N94 1.07"}, "bader_charges_e": {"H86": 0.48, "N94": -1.58, "Cl106": -0.77, "H107": 0.54, "sum over the atoms from the gas": -0.23}, "gap_eV": {"r²SCAN+rVV10": 3.9, "HSE06-D3(BJ)": 4.76}, "dipole_e_Å": -0.2, "other_bonds_since_the_reactants": "N94–H107 formed"}, {"state": "the path's start", "is": "a minimum", "energy_eV": 0.47, "lengths_Å": {"Si71–Cl106": 2.33, "N70–H107": 1.03, "Cl106–H107": 2.17, "Si71–N70": 1.91}}, {"state": "the saddle", "is": "a saddle", "energy_eV": 0.52, "lengths_Å": {"Si71–Cl106": 2.3, "N70–H107": 1.03, "Cl106–H107": 2.24, "Si71–N70": 1.92}, "angles_deg": {"H107–Cl106–Si71": 60, "N70–Si71–Cl106": 82, "Cl106–H107–N70": 111, "Si71–N70–H107": 95}, "stiff_vibrations_per_cm": [3261], "bonded_neighbours_Å": {"N70": "H107 1.03, Si69 1.83, Si60 1.85, Si71 1.92", "Si71": "F104 1.61, F103 1.61, N66 1.81, N70 1.92, Cl106 2.30", "Cl106": "Si71 2.30", "H107": "N70 1.03"}, "bader_charges_e": {"N70": -2.05, "Si71": 3.13, "Cl106": -0.76, "H107": 0.49, "sum over the atoms from the gas": -0.28}, "gap_eV": {"r²SCAN+rVV10": 4.02, "HSE06-D3(BJ)": 4.84}, "dipole_e_Å": -0.3}, {"state": "the path's end", "is": "a minimum", "energy_eV": -0.38, "lengths_Å": {"Si71–Cl106": 2.04, "N70–H107": 1.01, "Cl106–H107": 3.2, "Si71–N70": 3.21}, "stiff_vibrations_per_cm": [3565], "bonded_neighbours_Å": {"N70": "H107 1.01, Si69 1.70, Si60 1.75", "Si71": "F104 1.60, F103 1.60, N66 1.70, Cl106 2.04", "Cl106": "Si71 2.04", "H107": "N70 1.01"}, "bader_charges_e": {"N70": -2.0, "Si71": 3.14, "Cl106": -0.76, "H107": 0.47, "sum over the atoms from the gas": -0.29}, "gap_eV": {"r²SCAN+rVV10": 3.89, "HSE06-D3(BJ)": 4.56}, "dipole_e_Å": 0.2}]}, "structures": {"about": "Positions in Å of the reacting groups and the atoms that hold them, with the vacuum along +z. The minima and saddles are r²SCAN+rVV10's. The slab is periodic in its plane, so two bonded atoms may be printed a cell apart.", "the path's start": "Si60 4.59 10.67 12.14; N66 2.87 13.44 12.64; Si69 2.22 9.42 12.80; N70 3.30 10.74 13.46; Si71 2.84 12.45 14.17; F103 4.06 13.30 14.82; F104 1.31 12.73 14.53; Cl106 2.91 11.27 16.17; H107 3.66 10.35 14.35", "the saddle": "Si60 4.58 10.67 12.14; N66 2.88 13.45 12.64; Si69 2.21 9.41 12.80; N70 3.27 10.74 13.45; Si71 2.78 12.46 14.15; F103 4.11 13.06 14.85; F104 1.37 13.13 14.56; Cl106 2.47 11.23 16.07; H107 3.62 10.37 14.35", "the path's end": "Si60 4.49 10.64 12.24; N66 3.02 13.78 12.80; Si69 2.20 9.32 12.89; N70 3.26 10.52 13.47; Si71 3.22 13.57 14.48; F103 4.37 12.53 14.86; F104 3.83 14.84 15.23; Cl106 1.63 12.87 15.54; H107 3.50 10.51 14.45"}, "notes_on_the_results": {"doubts": ["The path's start lies 1.45 eV above the adsorbed complex. No path up to it was converged, so a higher saddle may lie there.", "At the path's start Cl106–H107 parted already. No saddle was located for that, and one may lie higher.", "At the saddle none of the step's own bonds is clearly forming or breaking: each is either well beyond a bond's length or little changed by the unstable mode, in which H98 moves most. So it's either a very loose saddle or that of another motion on the way, such as a group's turning. Values that rest on it are this path's, and a better path may lie lower."]}, "run_times": ["r²SCAN+rVV10 relaxation in VASP, with the learned potential PET-MAD choosing the steps (103 atoms): 862 s on 16 vCPUs (AMD EPYC).", "r²SCAN+rVV10 single point in VASP, after a rough start in RPBE, 27 runs (103 to 107 atoms): 165 to 417 s each on 32 vCPUs (AMD EPYC, Intel Xeon).", "search for the lowest product with the learned potential PET-MAD and D3(BJ), 2 runs (105 to 107 atoms): 610 to 677 s each on 16 vCPUs (AMD EPYC).", "r²SCAN+rVV10 relaxation in VASP, with the learned potential PET-MAD choosing the steps, 23 runs (103 to 107 atoms): 206 to 823 s each on 32 vCPUs (AMD EPYC, Intel Xeon).", "r²SCAN+rVV10 relaxation of a molecule in VASP, with the learned potential PET-MAD choosing the steps, 2 runs (2 atoms): 57 to 112 s each on 8 vCPUs (AMD EPYC).", "r²SCAN+rVV10 single point of a molecule in VASP, after a rough start in RPBE, 2 runs (2 atoms): 91 to 94 s each on 8 vCPUs (AMD EPYC).", "relaxations with the learned potential PET-MAD and D3(BJ) (105 atoms): 538 s on 8 vCPUs (AMD EPYC).", "search for the step's paths with the learned potential PET-MAD and D3(BJ), 2 runs (107 atoms): 5,428 to 5,540 s each on 16 vCPUs (AMD EPYC).", "starts for a second search with the learned potential PET-MAD and D3(BJ), 2 runs (107 atoms): 283 to 637 s each on 8 vCPUs (AMD EPYC, Intel Xeon).", "searches for saddles and their ends with a learned potential, and not DFT, 2 runs (107 atoms): 42 to 45 s each on one shared H100.", "single points on a second search's paths with the learned potential PET-MAD and D3(BJ), 2 runs (107 atoms): 107 to 174 s each on 4 vCPUs (Intel Xeon).", "r²SCAN+rVV10 search for saddles and their ends in VASP, with the learned potential PET-MAD choosing the steps, 2 runs (107 atoms): 15,257 to 15,675 s each on 32 vCPUs (AMD EPYC).", "first guesses at the step's saddles with the learned potential PET-MAD and D3(BJ) (107 atoms): 387 s on 16 vCPUs (Intel Xeon).", "relaxations with a learned potential, and not DFT (107 atoms): 53 s on one shared H100.", "checks of the proposed structures with the learned potential PET-MAD and D3(BJ) (107 atoms): 25 s on 8 vCPUs (Intel Xeon).", "rev-vdW-DF2 single point in VASP, after a rough start in RPBE, 9 runs (105 to 107 atoms): 101 to 193 s each on 16 vCPUs (AMD EPYC, Intel Xeon).", "RPBE single point in VASP, after a rough start in RPBE, 9 runs (105 to 107 atoms): 85 to 127 s each on 16 vCPUs (AMD EPYC, Intel Xeon).", "HSE06-D3(BJ) single point in VASP, after a rough start in RPBE, 9 runs (105 to 107 atoms): 151 to 473 s each on 32 vCPUs (AMD EPYC, Intel Xeon).", "rev-vdW-DF2 single point of a molecule in VASP, after a rough start in RPBE (2 atoms): 48 s on 8 vCPUs (AMD EPYC).", "RPBE single point of a molecule in VASP, after a rough start in RPBE (2 atoms): 26 s on 8 vCPUs (AMD EPYC).", "HSE06-D3(BJ) single point of a molecule in VASP, after a rough start in RPBE (2 atoms): 37 s on 8 vCPUs (AMD EPYC).", "r²SCAN+rVV10 force constants by finite differences in VASP, 10 runs (105 to 107 atoms): 1,628 to 6,095 s each on 32 vCPUs (AMD EPYC, Intel Xeon).", "r²SCAN+rVV10 force constants by finite differences in VASP (2 atoms): 359 s on 8 vCPUs (AMD EPYC).", "search for adsorbed complexes with the learned potential PET-MAD and D3(BJ), 2 runs (107 atoms): 667 to 951 s each on 16 vCPUs (AMD EPYC)."]}